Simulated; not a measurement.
{"formula": "GdRhIn", "space_group": "P-62m", "property": "orbital make-up of the electronic states", "method": {"name": "r²SCAN, with Löwdin's projections of the states", "program": "our DFT code", "known_error": "In our tests on 61 crystals, our DFT code and VASP agreed within 0.05 eV on a centre and 1 point on a share nine times in ten, but another choice of orbitals often changes a share by 10 to 60% of itself, and typically moves a centre by 0.1 eV, or by 0.3 for an early metal's d and 0.7 for a metal's p."}, "notes": ["Our DFT code projects the states on free atoms' orbitals, made orthogonal by Löwdin's method, and our own script averages over energy, so counts and shares are approximate.", "A shell's centre is the mean energy of the middle 80% of its filled states, over all its element's atoms, and its marks are the means around their 10% and 90% points. Its count includes its share of the bonds, so a formally empty shell has one too.", "r²SCAN puts Gd's filled 4f states about 3 eV too high, and its empty ones too low.", "Energies are from the Fermi level, and states are counted down to −12 eV, or −17 for Gd 5d, In 5s and In 5p. A shell may have gaps between its marks, so its centre is a mean and needn't be a level. Weight in a distant band can pull a mark far out, and the centre too.", "Densities of states are of both spins, and are converged to about 5%, except beside narrow peaks and in dips. Those at the Fermi level are averaged over about 0.1 eV, so beside a steep edge they take in its tail.", "The rest of the states lies in shells that aren't named, such as most elements' outer s, or in no orbital, as between the atoms. Most metals' empty p shells aren't projected on, so their neighbours' counts and shares take in part of that weight.", "The d shell of Gd is wide enough to take in part of the neighbours' states, so its weight in the filled states and at the Fermi level can be too high.", "These states are calculated without spin–orbit coupling, which would split Gd 4f and In 5p.", "The remaining notes are on the crystal's structure and ground state.", "A real form can lie above another if it is made at high pressure or temperature. DFT can also misrank two forms, as r²SCAN puts rutile above anatase, and hcp Co above bcc.", "r²SCAN can choose the wrong magnetic order in a metal."], "caution": "The crystal's structure or ground state is in some doubt; see the notes after the results.", "structure": {"cell": {"a": 7.501, "c": 3.964}, "sites": [["Gd", "3f", 0.4086, 0, 0], ["Rh", "1a", 0, 0, 0], ["Rh", "2d", "1/3", "2/3", 0.5], ["In", "3g", 0.7463, 0, 0.5]], "relaxed_in": "r²SCAN", "starting_structure": "a measured one from the Crystallography Open Database"}, "values": {"filled_shells": {"Gd 5d": {"electrons_per_atom": 2.0, "centre_eV": -2.35, "lower_mark_eV": -5.4, "upper_mark_eV": -0.4}, "Gd 4f": {"electrons_per_atom": 7.1, "centre_eV": -5.19, "lower_mark_eV": -5.2, "upper_mark_eV": -5.2}, "Rh 4d": {"electrons_per_atom": 8.5, "centre_eV": -2.2, "lower_mark_eV": -3.3, "upper_mark_eV": -1.2}, "In 5s": {"electrons_per_atom": 1.1, "centre_eV": -5.92, "lower_mark_eV": -7.7, "upper_mark_eV": -2.1}, "In 5p": {"electrons_per_atom": 2.0, "centre_eV": -2.54, "lower_mark_eV": -5.2, "upper_mark_eV": -0.3}}, "states_at_the_fermi_level_per_eV_per_atom": 0.61, "mean_states_per_eV_per_atom_in_ranges_from_the_fermi_level": {"−1.5 to 0 eV": 0.64, "−0.3 to 0 eV": 0.66, "0 to 0.3 eV": 0.6, "0 to 1.5 eV": 0.52}, "shares_at_the_fermi_level_percent": {"Gd 5d": 34, "In 5p": 30, "Rh 4d": 23, "Gd 4f": 2, "In 5s": 2, "the rest": 8}, "states_at_the_fermi_level_per_eV_per_atom_of_its_element": {"Gd 5d": 0.63, "Gd 4f": 0.042, "Rh 4d": 0.43, "In 5s": 0.038, "In 5p": 0.56}}, "ground_state": {"method": "r²SCAN", "program": "our DFT code", "energy_above_hull_meV_per_atom": 9, "magnetic_order": "antiferromagnetic", "kind_of_order_is_decided_in_this_method": false}, "notes_on_the_results": {"notes": ["Within 1.5 eV of the Fermi level the density of states, per eV and atom and averaged over about 0.1 eV, is highest (1.01) at −1.25 eV. Within 1.5 eV of the Fermi level it is lowest (0.23) at +1.40 eV.", "The remaining notes are on the crystal's structure and ground state.", "The crystal lies 9 meV per atom above another structure of this formula, one built by analogy with a form of LuRhIn, in space group Pnma.", "The magnetic order is undecided, since the lowest states are too close to rank with confidence."]}, "run_times": {"this_property": ["Our DFT code, r²SCAN single point with density of states (18 atoms, 180 k-points, 900-point k-mesh for the density of states, spin-polarised): 3.6 min on 16 vCPUs (AMD EPYC)."]}}